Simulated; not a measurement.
{"formula": "Cs4TlBi3", "space_group": "Pmm2", "property": "relaxed structure and formation energy", "method": {"name": "r²SCAN+rVV10", "program": "our DFT code"}, "notes": ["A learned potential took the relaxation's first steps, and DFT finished it. No distortion of lower symmetry was looked for, except any that an order of spins or orbitals brings, so the crystal may be unstable against one.", "The hull is built from a list of measured and predicted phases of these elements, in the same method. Most of those were relaxed by a learned potential and then loosely by DFT, which in a few left the potential's cell as it was.", "Without spin–orbit coupling, which lowers free atoms of Tl, Pb, Bi and Po, the cohesive energy is too high.", "The states at the Fermi level are averaged over about 0.1 eV.", "A label such as Cs1 counts that element's sites, in the structure's order.", "The formation energy is relative to bcc Cs, hcp Tl and rhombohedral Bi.", "Our list of phases has no other structure of this formula, so none was compared."], "values": {"formation_energy_eV_per_atom": -0.459, "energy_above_hull_meV_per_atom": 40, "cohesive_energy_eV_per_atom": 2.1, "band_gap_eV": 0.0, "states_at_fermi_level_per_eV_per_atom": 0.22, "unenhanced_sommerfeld_coefficient_mJ_per_K2_per_mol_of_atoms": 0.51, "density_g_per_cm3": 5.65, "volume_Å3_per_atom": 50.04, "magnetic_order": "none", "formation_energy_with_spin_orbit_eV_per_atom": -0.49, "band_gap_with_spin_orbit_eV": 0.0, "states_at_fermi_level_with_spin_orbit_per_eV_per_atom": 0.27, "dimensions_of_bonding": 3, "is_polar": true, "nearest_neighbours_Å": {"Bi–Bi": 3.04, "Tl–Bi": 3.06, "Cs–Bi": 3.93, "Cs–Tl": 3.97}, "neighbours": {"Cs1": "6 Bi (4 at 3.93 and 2 at 4.04 Å), 1 Tl at 4.16 Å and 8 Cs (2 at 4.44, 2 at 4.80 and 4 at 4.97 Å)", "Cs2": "5 Bi (1 at 3.94 and 4 at 4.02 Å), 2 Tl at 4.31 Å and 8 Cs (2 at 4.75, 2 at 4.80 and 4 at 4.83 Å)", "Cs3": "7 Bi (4 at 3.97, 1 at 4.13 and 2 at 4.15 Å) and 8 Cs (2 at 4.44, 2 at 4.80 and 4 at 4.83 Å)", "Cs4": "4 Tl at 3.97 Å, 3 Bi (1 at 4.02 and 2 at 4.17 Å) and 8 Cs (2 at 4.75, 2 at 4.80 and 4 at 4.97 Å)", "Tl": "2 Bi at 3.06 Å (103° apart) and 7 Cs (4 at 3.97, 1 at 4.16 and 2 at 4.31 Å)", "Bi1 and Bi3": "2 Bi at 3.04 Å (104° apart) and 7 Cs at 3.93 to 4.15 Å", "Bi2": "2 Tl at 3.06 Å (103° apart) and 7 Cs (4 at 4.02, 1 at 4.13 and 2 at 4.17 Å)"}, "lowest_mixture_of_other_formulas": [{"formula": "CsBi", "space_group": "P2_1/c", "share_of_atoms": 0.5, "formation_energy_eV_per_atom": -0.541, "structure_is_from": "the Materials Project"}, {"formula": "Cs2TlBi", "space_group": "Pbcm", "share_of_atoms": 0.5, "formation_energy_eV_per_atom": -0.457, "structure_is_by_analogy": true}], "energy_above_that_mixture_meV_per_atom": 40}, "structure": {"cell": {"a": 4.799, "b": 5.991, "c": 13.922}, "sites": [["Cs", "1a", 0, 0, 0], ["Cs", "1b", 0, 0.5, 0.4785], ["Cs", "1c", 0.5, 0, 0.2679], ["Cs", "1d", 0.5, 0.5, 0.7729], ["Tl", "1a", 0, 0, 0.7012], ["Bi", "1b", 0, 0.5, 0.1952], ["Bi", "1c", 0.5, 0, 0.5647], ["Bi", "1d", 0.5, 0.5, 0.0615]], "relaxed_in": "r²SCAN+rVV10", "before_relaxation": {"source": "a calculated one from the Alexandria database", "space_group": "Pmm2", "cell": {"a": 4.951, "b": 6.076, "c": 14.281}, "sites": [["Cs", "1a", 0, 0, 0], ["Cs", "1b", 0, 0.5, 0.4793], ["Cs", "1c", 0.5, 0, 0.268], ["Cs", "1d", 0.5, 0.5, 0.7721], ["Tl", "1a", 0, 0, 0.7001], ["Bi", "1b", 0, 0.5, 0.1926], ["Bi", "1c", 0.5, 0, 0.5663], ["Bi", "1d", 0.5, 0.5, 0.0644]]}}, "notes_on_the_results": {"notes": ["The values with spin–orbit coupling rest on a further run, with no atom moved. All the others leave it out. In our tests on six compounds, our DFT code and VASP differed by 0.01 eV per atom on average in the coupling's effect on the formation energy. The coupling's change in the states at the Fermi level is only rough, above all near a band's edge, since its tetrahedra aren't corrected for the bands' curvature.", "No moments survive from a start with parallel spins.", "It has no gap, as the valence and conduction bands overlap, by at least 0.42 eV.", "With spin–orbit coupling it has no gap, as the valence and conduction bands overlap by at least 0.23 eV. Without it there is none, as they overlap by at least 0.42 eV. The two overlaps come from different k-points, so a change in them needn't all be the coupling's."], "on_the_method": {"known_error": "On compounds with a large volume per atom in our tests, it missed measured formation enthalpies by 0.06 eV per atom and volumes by 1.7% on average. Its competing phases and elements may have used any of our builds. Put on one zero, their energies agreed within 0.13 meV per atom in nine of ten, but about one magnetic run in fifty ended in another state."}}, "run_times": {"relaxation_and_ground_state": ["The learned potential PET-MAD, first guess at the structure, which DFT may not use (8 atoms): 12 s on 4 vCPUs (AMD EPYC).", "Our DFT code, r²SCAN+rVV10 single point, 3 runs (8 atoms): from 20 s (100 k-points, light settings) to 24 s (24 k-points, spin-polarised) on 4 vCPUs (Intel Xeon), summing to 65 s.", "Our DFT code, r²SCAN+rVV10 relaxation (8 atoms, 100 k-points, 8 steps): 46 s on 4 vCPUs (AMD EPYC 9R45).", "Our DFT code, r²SCAN+rVV10 relaxation (8 atoms, 210 k-points, 6 steps): 19 s on 16 vCPUs (AMD EPYC).", "Our DFT code, r²SCAN+rVV10 single point with band energies, 4 runs (8 atoms, 120 k-points): from 12 s (bands at 17 k-points) to 2.8 min (bands at 344 k-points) on 4 vCPUs, summing to 5.3 min.", "Our DFT code, r²SCAN+rVV10 single point with density of states (8 atoms, 64 k-points, 512-point k-mesh for the density of states): 17 s on 16 vCPUs (AMD EPYC).", "Our DFT code, r²SCAN+rVV10+SOC single point with density of states (8 atoms, 64 k-points, 512-point k-mesh for the density of states): 34 s on 16 vCPUs (AMD EPYC).", "Our DFT code, r²SCAN+rVV10+SOC single point with band energies (8 atoms, 64 k-points, bands at 16 k-points): 23 s on 16 vCPUs (AMD EPYC).", "Together these used 54 vCPU-minutes."]}}